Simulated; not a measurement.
{"formula": "SrB4O7", "space_group": "Pmn2_1", "property": "vacancy", "of": {"defect": "Sr vacancy", "charge": 0}, "method": {"name": "r²SCAN supercell, relaxed in a fixed cell", "program": "dft", "known_error": "In 25 pure metals the vacancy's energy was 0.3 eV from the measured one on average and up to 1.1 eV off, and five vacancies other than O's in compounds with a gap were 0.2 to 1.1 eV too low; no alloy or metallic compound was checked, and of magnetic compounds only two oxides, whose O vacancies were 0.3 and 0.9 eV too high."}, "notes": ["It is in a supercell of 120 atoms that repeats every 9.6 Å.", "In the compound the chemical potential of Sr is at most its element's, and wherever it is lower, the vacancy costs less by as much.", "Only the neutral defect was calculated, though in a crystal with a gap a charged one may cost less.", "The remaining notes are on the crystal's structure and ground state.", "The gap in r²SCAN is typically 20 to 30% too narrow, by our tests."], "caution": "Some of these results are doubtful; see the notes after them.", "values": {"formation_energy_with_its_atom_put_in_its_element_eV": 11.57, "the_same_with_no_atom_moved_eV": 12.0, "element_as": "fcc Sr (space group Fm-3m, ferromagnetic in r²SCAN, unlike the real metal; the moments lower that metal by about 8 meV per Sr atom)", "change_of_net_moment_muB": 2.0}, "structure": {"cell": {"a": 10.719, "b": 4.429, "c": 4.238}, "sites": [["Sr", "2a", 0, 0.2117, 0], ["B", "4b", 0.1217, 0.674, 0.4707], ["B", "4b", 0.249, 0.8218, 0.9954], ["O", "2a", 0, 0.7722, 0.5766], ["O", "4b", 0.1355, 0.7266, 0.1346], ["O", "4b", 0.1414, 0.357, 0.5421], ["O", "4b", 0.2223, 0.868, 0.6383]], "relaxed_in": "r²SCAN", "starting_structure": "a measured one from the Crystallography Open Database"}, "ground_state": {"method": "r²SCAN", "program": "dft", "energy_above_hull_meV_per_atom": 0, "magnetic_order": "none"}, "notes_on_the_results": {"notes": ["Relaxing moves the nearest atoms: 11 O by 0.04 Å outwards on average.", "The crystal's gap in r²SCAN is 8.01 eV, and the vacancy leaves 2.0 empty states about 0.2 eV above the valence band.", "Many real oxides, nitrides and halides trap a hole on one or two anions beside a cation's vacancy, and a functional without exact exchange tends to spread it. So such a vacancy's empty levels may lie much deeper in the gap, and nothing here shows that it is a shallow acceptor.", "A learned potential (PET-OMat) gave DFT its first guess, and found no other low minimum by pushing the atoms around this vacancy. Four further starting structures for DFT had a new bond between two of the vacancy's anions. Those gave no clearly lower form. Also relaxed: the same site from a starting structure with bonded anions, 1.20 eV higher (its largest move is O's 0.74 Å and its shortest new contact is O–O at 1.51 Å); the same site from a starting structure with bonded anions, 1.27 eV higher (its largest move is O's 0.79 Å and its shortest new contact is O–O at 1.51 Å); the same site from a starting structure with bonded anions, 1.36 eV higher (its largest move is O's 0.57 Å, its shortest new contact is O–O at 1.50 Å and its highest filled level lies about 0.3 eV above the valence band); the same site from a starting structure with bonded anions, 1.67 eV higher."]}, "run_times": {"this_property": ["The learned potential PET-OMat, relaxations of a supercell with a vacancy (119 atoms, 1 defect position): 2.3 min on 16 vCPUs (AMD EPYC).", "r²SCAN relaxation in a fixed cell, 7 runs (8 k-points): from 34 s (120 atoms, 5 steps) to 80 s (119 atoms, 14 steps) on 16 vCPUs (AMD EPYC), summing to 6.3 min.", "r²SCAN single point, 14 runs (119 atoms, spin-polarised): from 33 s (8 k-points) to 1.8 min (18 k-points) on 16 vCPUs (AMD EPYC), summing to 12 min.", "r²SCAN single point, 2 runs (24 atoms): 19 s (40 k-points) and 31 s (90 k-points) on 4 vCPUs (AMD EPYC).", "Together these used 5.4 vCPU-hours.", "Its runs, timed or not, include those on the perfect crystal, but not any shared ones behind its element's energy."]}}